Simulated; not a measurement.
{"title": "Electromigration: the electrons' wind on dissolved Pt as it jumps into a vacancy of Cu", "method": "Plane-wave PAW DFT, at 570 eV with a Fermi–Dirac smearing of 0.1 eV and no spin–orbit coupling, in a cell of 64 sites at the cold lattice. r²SCAN relaxed this named jump's ends, from shaken starts, and its path, by a nudged elastic band of five images, and searched its start and top for lower electronic states. Other routes through the crystal weren't searched here. On a spline through that band, and with no further relaxation, 9 images (half of them by symmetry) gave self-consistent Hamiltonians on 5×5×5 k-points, which the program projected on s, p and d orbitals on 2×2×2. The highest energy is that of a parabola through the top three. The wind is from our own script, and not from that program. It sets each Hamiltonian into the infinite crystal, solves for the scattered waves at the Fermi level (broadened by 0.06 eV) to all orders, fills them as a current would with one relaxation time for all, and sums their work on the atom and its yielding neighbours. Between images it interpolates the Hamiltonians by a cubic, and takes more points of that wherever the force peaks. PBEsol, RPBE and LAK take the same path, scaled to each one's own volume of the crystal, and start from the same spin state. This is a jump in the bulk, whereas atoms in a thin line mostly move along its boundaries and faces. LAK's energies aren't given.", "our tests": "From cells of 64 sites to ones of 108 or 125, r²SCAN's K changed by 1 to 11% for the own atoms of Al, Cu and Mo, by 9 µΩ·cm (over half of a value near zero) for Rh's, and by 40% for Ni in NiAl. From about 100 sites to twice as many, it changed by 7% for that jump and by 4% for one of Al in CuAl2. Twice as many images changed it by 2% or less for Mn in Cu and Nb in Al3Nb, by 3 and 12 µΩ·cm (17% and nearly all, of values near zero) for Ir in IrAl and Rh in RhSi, and by 6 to 48% for Co in Cu, Rh, Ir, W and Co2Si, whose electronic state seems to switch on the way. A band of 11 images changed it by at most 5% in five crooked jumps, and twice the broadening raised Mo's by 11%. On unrelaxed jumps in PBEsol, a rough second route through the program's own linear response gave the force at the top within about 15% in Cu and Al and 35% in Mo. The single relaxation time is untested, and matters most where electrons and holes nearly cancel.", "lab check": "This method missed its lab check. Against 14 firmly measured effective charges times resistivities, nearly all in noble or simple metals, the main method had the wrong sign in 1 (sodium, whose cold cell distorted), and erred by a factor of 1.7 on average, with a wrong sign counted as tenfold. Against 14 less certain ones it had the wrong sign in 4, and the factor was 3.3. In transition metals its sign was wrong in 3 of 4. Most measurements include the direct force, and laboratories differ severalfold. We found none for Ru, Mo, Rh, Ir, W or a compound.", "host": {"formula": "Cu", "structure": "fcc", "space group": "Fm-3m (225)", "a, b and c in r²SCAN, Å": [3.576, 3.576, 3.576]}, "jump": {"sites": "from the Cu site to another", "length, Å": 2.53, "in units of a, b and c": [0.0, 0.5, 0.5]}, "result": {"about": "K is the current's work over the whole jump, divided by the jump's length, the charge e and the current density. It's negative where the atom is pushed along the electrons' flow, towards the anode, and K over the metal's resistivity is the wind's part of this jump's effective charge Z*. The field's direct force isn't in it. An element's measured Z* combines all the jumps that carry it through the crystal, and a solute's also has the flow of vacancies around it.", "the wind's coefficient K, in µΩ·cm, for a current along the jump": {"r²SCAN": -216, "PBEsol": -217, "RPBE": -214, "LAK": -220}, "K with the Fermi level 0.05 eV lower and higher, in r²SCAN": [-217, -215], "direction": "As calculated, with the current along the jump, the wind pushes it along the electrons' flow in each method, and their range is 3% of their mean.", "the size of its mean force at 10 MA/cm², in r²SCAN, eV/µm": 0.22, "the highest energy over the start, with no current, eV": {"r²SCAN": 1.14, "PBEsol": 1.14, "RPBE": 1.03}, "rates": {"about": "The common logarithm of (kT/h) exp(−E/kT), per second, for this jump once the vacancy is there, with the highest energy as E. The prefactor is assumed, so it may be a power of ten or two off. In our tests, larger cells changed such barriers by up to 7%, or by up to about 2.5 powers of ten at 105 °C.", "105 °C": {"r²SCAN": -2.3, "PBEsol": -2.3, "RPBE": -0.8}, "400 °C": {"r²SCAN": 4.6, "PBEsol": 4.6, "RPBE": 5.4}}}, "along the path, in r²SCAN": {"the atom's progress along the jump at each image, Å": [0.07, 0.26, 0.55, 0.91, 1.27, 1.62, 1.98, 2.27, 2.46], "energy at each image, eV": [0.0, 0.11, 0.44, 0.92, 1.14, 0.92, 0.44, 0.11, 0.0], "K in each stretch between images, µΩ·cm": [-139, -181, -243, -299, -299, -244, -181, -139], "its nearest atoms in r²SCAN, Å": {"at the start": ["4 Cu at 2.54", "2 Cu at 2.56", "4 Cu at 2.59", "1 Cu at 2.61"], "at the top": ["4 Cu at 2.43", "4 Cu at 2.73"]}, "the whole defect's resistivity, µΩ·cm per at.%": {"by our script, with Ziman's formula, along the jump": {"at the start": 3.32, "at the middle image": 6.09}, "at the start, as a mean over directions": {"by that formula": 3.18, "by the program's own solver, in r²SCAN": 3.22}}}, "series": ["The electrons' wind on dissolved Pt in conductors for wiring", "The electrons' wind on atoms that jump 2.53 Å into a vacancy of Cu"], "structures, in r²SCAN": {"crystal": {"primitive vectors, Å": [[0.0, 1.7879, 1.7879], [1.7879, 0.0, 1.7879], [1.7879, 1.7879, 0.0]], "atoms, Å": ["Cu 0 0 0"], "supercell, in primitive vectors": [[4, 0, 0], [0, 4, 0], [0, 0, 4]]}, "the jump's two sites, Å": [[0.0, 0.0, 0.0], [0.0, 1.7879, 1.7879]], "the atom and its nearest at the start, from its first site": ["Pt 0 0.047 0.046", "Cu 1.812 1.82 0.016", "Cu 1.812 0.017 1.819", "Cu -1.814 1.821 0.017", "Cu -1.814 0.018 1.82", "Cu 0 1.82 -1.802", "Cu -0.001 -1.802 1.82", "Cu -1.812 0.007 -1.807", "Cu -1.812 -1.808 0.007", "Cu 1.812 0.006 -1.808", "Cu 1.812 -1.808 0.007", "Cu 0 -1.797 -1.796", "Cu -0.001 0.023 3.556", "Cu 0 3.556 0.022", "Cu -3.587 0.002 0.003", "Cu 3.586 0.002 0.002", "Cu 0.001 0.004 -3.581", "Cu 0 -3.582 0.005"], "the atom and its nearest at the top, from its first site": ["Pt 0 0.894 0.894", "Cu 2.025 1.847 -0.058", "Cu 2.024 -0.059 1.848", "Cu -2.025 -0.059 1.846", "Cu -2.024 1.846 -0.06", "Cu -0.001 -1.696 1.762", "Cu 0 0.027 3.485", "Cu 0.001 3.484 0.026", "Cu 0 1.761 -1.697", "Cu -1.762 1.769 3.516", "Cu -1.762 -1.728 0.019", "Cu 1.762 3.516 1.768", "Cu 1.762 1.769 3.516", "Cu -1.761 3.516 1.769", "Cu 1.762 0.019 -1.728", "Cu 1.761 -1.729 0.019", "Cu -1.762 0.019 -1.729", "Cu 0 3.537 3.537", "Cu 0 -1.749 -1.749"]}, "run_times": ["r²SCAN relaxation of the perfect crystal (1 atoms): 4 s on 8 vCPUs (AMD EPYC).", "r²SCAN relaxations and nudged elastic band in the DFT code (63 atoms): 1,849 s on 16 vCPUs (AMD EPYC).", "r²SCAN single points along a jump, with their models in local orbitals, in the DFT code (63 atoms): 606 s on 16 vCPUs (AMD EPYC).", "PBEsol stresses of the perfect crystal, for its volume, in the DFT code (1 atoms): 5 s on 8 vCPUs (AMD EPYC).", "PBEsol single points along a jump, with their models in local orbitals, in the DFT code (63 atoms): 396 s on 16 vCPUs (AMD EPYC).", "RPBE stresses of the perfect crystal, for its volume, in the DFT code (1 atoms): 6 s on 8 vCPUs (AMD EPYC).", "RPBE single points along a jump, with their models in local orbitals, in the DFT code (63 atoms): 395 s on 16 vCPUs (AMD EPYC).", "LAK stresses of the perfect crystal, for its volume, in the DFT code (1 atoms): 6 s on 8 vCPUs (AMD EPYC).", "LAK single points along a jump, with their models in local orbitals, in the DFT code (63 atoms): 760 s on 16 vCPUs (Intel Xeon 6975P-C).", "r²SCAN residual resistivity in the DFT code (63 atoms): 105 s on 16 vCPUs (Intel Xeon)."]}